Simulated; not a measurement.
{"formula": "Ta3V8W", "space_group": "P3m1", "property": "orbital make-up of the electronic states", "method": {"name": "r²SCAN, with Löwdin's projections of the states", "program": "our DFT code", "known_error": "In our tests on 61 crystals, our DFT code and VASP agreed within 0.05 eV on a centre and 1 point on a share nine times in ten, but another choice of orbitals often changes a share by 10 to 60% of itself, and typically moves a centre by 0.1 eV, or by 0.3 for an early metal's d and 0.7 for a metal's p."}, "notes": ["Our DFT code projects the states on free atoms' orbitals, made orthogonal by Löwdin's method, and our own script averages over energy, so counts and shares are approximate.", "A shell's centre is the mean energy of the middle 80% of its filled states, over all its element's atoms, and its marks are the means around their 10% and 90% points. Its count includes its share of the bonds, so a formally empty shell has one too.", "Energies are from the Fermi level, and states are counted down to −17 eV. A shell may have gaps between its marks, so its centre is a mean and needn't be a level. Weight in a distant band can pull a mark far out, and the centre too.", "Densities of states are of both spins, and are converged to about 5%, except beside narrow peaks and in dips. Those at the Fermi level are averaged over about 0.1 eV, so beside a steep edge they take in its tail.", "The rest of the states lies in shells that aren't named, such as most elements' outer s, or in no orbital, as between the atoms. Most metals' empty p shells aren't projected on, so their neighbours' counts and shares take in part of that weight.", "These states are calculated without spin–orbit coupling, which would split Ta 5d and W 5d."], "structure": {"cell": {"a": 5.032, "c": 8.043}, "sites": [["Ta", "1a", 0, 0, 0], ["Ta", "1a", 0, 0, 0.3782], ["Ta", "1b", "1/3", "2/3", 0.5037], ["V", "1c", "2/3", "1/3", 0.4401], ["V", "1c", "2/3", "1/3", 0.9393], ["V", "3d", 0.4972, 0.5028, 0.187], ["V", "3d", 0.8358, 0.1642, 0.692], ["W", "1b", "1/3", "2/3", 0.8787]], "relaxed_in": "r²SCAN", "starting_structure": "a calculated one from the Alexandria database"}, "values": {"filled_shells": {"Ta 5d": {"electrons_per_atom": 4.0, "centre_eV": -1.69, "lower_mark_eV": -3.5, "upper_mark_eV": -0.6}, "V 3d": {"electrons_per_atom": 4.0, "centre_eV": -1.44, "lower_mark_eV": -3.3, "upper_mark_eV": -0.4}, "W 5d": {"electrons_per_atom": 5.0, "centre_eV": -1.94, "lower_mark_eV": -3.6, "upper_mark_eV": -0.8}}, "states_at_the_fermi_level_per_eV_per_atom": 0.53, "mean_states_per_eV_per_atom_in_ranges_from_the_fermi_level": {"−1.5 to 0 eV": 1.7, "−0.3 to 0 eV": 0.72, "0 to 0.3 eV": 0.51, "0 to 1.5 eV": 0.85}, "shares_at_the_fermi_level_percent": {"V 3d": 72, "Ta 5d": 9, "W 5d": 3, "the rest": 16}, "states_at_the_fermi_level_per_eV_per_atom_of_its_element": {"Ta 5d": 0.2, "V 3d": 0.57, "W 5d": 0.2}}, "ground_state": {"method": "r²SCAN", "program": "our DFT code", "energy_above_hull_meV_per_atom": 7, "magnetic_order": "none"}, "notes_on_the_results": {"notes": ["Within 1.5 eV of the Fermi level the density of states, per eV and atom and averaged over about 0.1 eV, is highest (2.19) at −0.90 eV. It stays above half of that from −1.98 to −0.28 eV, which reaches beyond those 1.5 eV. Within 1.5 eV of the Fermi level it is lowest (0.47) at +0.35 eV."]}, "run_times": {"this_property": ["Our DFT code, r²SCAN single point with density of states (12 atoms, 320 k-points, 1,800-point k-mesh for the density of states): 40 s on 16 vCPUs (AMD EPYC)."]}}